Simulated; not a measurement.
{"material": "PtGe₂ on InAlP₂(001)", "family": "semiconductors under one contact", "design": {"semiconductor": "InAlP2", "face": "(001)", "contact": "PtGe2"}, "name": "PtGe₂ on InAlP₂(001)", "semiconductor": "InAlP2", "semiconductor_face": "(001)", "contact": "PtGe2", "contact_structure": "CaCl₂ type", "contact_space_group": "Pnnm", "spin": "none, so any magnetic order is left out", "terminating_element": null, "segregated_element": null, "method": "Periodic cells of alternating semiconductor and contact, each with two interfaces and its own orientation of the contact, which takes the strain. The learned potential PET-MAD chose each cell's endings and arrangement. Our DFT code then relaxed all but the semiconductor's middle in r²SCAN (PAW, 480 eV). A barrier joins r²SCAN's Fermi level to the bulk's HSE06 band edges through the electrostatic potential in that middle, with spin–orbit coupling in the valence edge. It and the interface energy are means of the cell's two interfaces. The interface energy is against the bulk semiconductor and the strained contact, whose strain energy is the learned potential's, at the chemical potentials given, which are in the middle of any range that is left free, and against the pure element for any added atoms. That with no reservoir has each cell at the potentials that favour it least, of those that the two crystals allow with the difference between the two mixed elements held as given. A relaxation has settled once its forces are under 0.12 eV/Å and the next step promises under 0.03 eV, or once they are under 0.35 eV/Å and two steps have gained under 0.03 eV.", "check_against_measurements": {"summary": "The calculated electron barriers were compared with 84 published values, for cleanly laid metals and a few silicides on 16 semiconductors, and their difference between two semiconductors under one contact was 0.42 eV off (root mean square), or 0.38 eV without two partly finished cases. Diamond, SiC, GaN and ZnO were then set aside, as their barriers had been 0.6 to 1.2 eV off in separate checks of changing the contact, and on the other eleven it was 0.30 eV off, against 0.58 eV for predicting none, with barriers that were 0.16 eV too low on average, and nearly 0.4 eV on ZnS, ZnTe and CdTe. The difference between two contacts on one III–V crystal was worse than predicting none, and so was that between two nitrides or other such compounds on Si or Ge. On Ge, counting a later comparison, six of the seven contacts that were calculated under 0.35 eV measure 0.49 to 0.60. The ordered alloys, InAs, GaSb, AlSb, AlP, BP, BAs, BeTe, CdSe, the polar faces of CdS, compound contacts on any of these but Si and Ge, hole barriers, interface energies and the effect of changing the face are unchecked.", "properties": {"electron barrier": {"bar": "missed, with an error in a change of 0.42 eV, against a bar of 0.40 and 1.50 for predicting no change, once two partly finished cases are counted", "least_change_taken_as_resolved": "0.45 eV"}}, "failed": {"a barrier's change between two contacts on one III–V crystal": "an error in a change of 0.22 eV, against a bar of 0.40 and 0.17 for predicting no change", "a barrier's change between two nitrides or other such compounds on Si or Ge": "an error in a change of 0.36 eV, against a bar of 0.40 and 0.26 for predicting no change"}}, "notes": ["every interface is clean and at 0 K; the search lets the outer 3 to 4 Å of each crystal mix, which for a reactive metal can take up most or all of the contact, as that may be only 11 Å thick", "the search is short and can miss the lowest arrangement, and the barriers have no image lowering or band bending", "the k-mesh is shifted to leave out the zone's centre, so states at a band's very edge aren't sampled; a negative barrier means that the Fermi level lies in the band, and its size is rough", "VASP supplied the band edges' small steps from the k-mesh to the true extrema, and the spin–orbit shift", "the two mixed elements' chemical potentials differ as the energies of formation of InP and AlP do, or as nearly as the contact allows", "InAlP₂ is an ordered crystal, which stands for the alloy with equal parts"], "caution": "Some of these results are doubtful; see the notes after them.", "electron_barrier_eV": 1.34, "hole_barrier_eV": 0.89, "hse06_band_gap_eV": 2.23, "interface_energy_J_per_m2": 0.77, "interface_energy_with_no_reservoir_J_per_m2": 1.15, "values_are": "means over the cells", "cells_without_a_result": 0, "barrier_standard_error_eV": 0.07, "barrier_standard_error_is": "from the 0.14 eV by which such a contact's cells usually scatter", "chemical_potentials_against_the_elements_eV": {"In": -0.36, "Al": -1.1, "P": -0.36, "Pt": -0.49, "Ge": -0.24}, "cells": [{"contact_face": "(100)", "contact_strains_percent": [6.9, 2.0], "area_angstrom2": 80.5, "formula": "Al20Ge40In20P44Pt26", "electron_barrier_eV": 1.29, "hole_barrier_eV": 0.94, "interface_energy_J_per_m2": 0.69, "rough_electron_barriers_at_the_semiconductors_upper_and_lower_faces_from_the_field_in_its_middle_eV": [1.15, 1.43], "k_mesh": [4, 4, 1], "largest_force_eV_per_angstrom": 0.099, "relaxation_settled": true, "thickest_mixed_layer_angstrom": 0.1, "contact_atoms": 66, "contact_atoms_over_3.6_angstrom_from_the_semiconductors": 42, "structure_from_the_learned_potential": {"lattice_angstrom": [[4.012, 8.024, 0.0], [-8.024, 4.012, 0.0], [2.215, -2.793, 38.868]], "species": ["Pt", "Pt", "Pt", "Pt", "Ge", "Ge", "Ge", "Ge", "Ge", "Ge", "Ge", "Ge", "Pt", "Pt", "Pt", "Pt", "P", "P", "Pt", "P", "P", "In", "In", "In", "In", "In", "P", "P", "P", "P", "P", "Al", "Al", "Al", "Al", "Al", "P", "P", "P", "P", "P", "In", "In", "In", "In", "In", "P", "P", "P", "P", "P", "Al", "Al", "Al", "Al", "Al", "P", "P", "P", "P", "P", "In", "In", "In", "In", "In", "P", "P", "P", "P", "P", "Al", "Al", "Al", "Al", "Al", "P", "P", "P", "P", "P", "In", "In", "In", "In", "In", "P", "P", "P", "P", "P", "Al", "Al", "Al", "Al", "Al", "P", "P", "P", "P", "P", "Pt", "Pt", "Pt", "Pt", "Pt", "Ge", "Ge", "Ge", "Ge", "Ge", "Ge", "Ge", "Ge", "Pt", "Pt", "Pt", "Pt", "Ge", "Ge", "Ge", "Ge", "Ge", "Ge", "Ge", "Ge", "Pt", "Pt", "Pt", "Pt", "Ge", "Ge", "Ge", "Ge", "Ge", "Ge", "Ge", "Ge", "Pt", "Pt", "Pt", "Pt", "Ge", "Ge", "Ge", "Ge", "Ge", "Ge", "Ge", "Ge"], "cartesian_positions_angstrom": [[-1.687, 2.322, -15.328], [-4.081, 8.058, -15.318], [1.136, 3.106, -15.138], [-1.27, 9.1, -15.132], [-2.429, 4.559, -14.532], [2.919, 6.192, -14.37], [-6.061, 3.275, -14.185], [0.454, 5.559, -14.171], [-5.098, 6.58, -13.423], [-0.233, 1.834, -13.362], [-3.46, 2.041, -13.57], [-2.448, 7.777, -13.279], [-4.215, 4.322, -12.845], [0.068, 7.898, -12.74], [-3.95, 11.47, -12.552], [-1.457, 5.538, -12.504], [-3.82, 9.08, -11.8], [-0.391, 3.576, -11.684], [1.978, 4.059, -11.608], [1.963, 7.859, -11.452], [-5.978, 4.038, -11.323], [-2.004, 6.017, -9.999], [-1.818, 1.954, -10.009], [-2.118, 9.979, -9.874], [-6.028, 6.092, -9.822], [1.916, 5.985, -9.723], [-3.955, 1.985, -8.458], [-3.957, 6.056, -8.339], [-0.113, 6.02, -8.234], [0.012, 2.0, -8.213], [-4.052, 10.061, -8.196], [-4.0, 3.99, -7.087], [0.013, 8.063, -7.027], [-3.996, 8.037, -6.978], [-0.031, 4.012, -6.964], [0.015, 0.015, -6.928], [-5.968, 4.009, -5.701], [2.004, 4.007, -5.692], [1.994, 8.028, -5.682], [-2.044, 4.003, -5.696], [-1.982, 8.036, -5.695], [-2.006, 10.03, -4.14], [-6.018, 6.018, -4.14], [2.006, 6.018, -4.14], [-2.006, 2.006, -4.14], [-2.006, 6.018, -4.14], [0.0, 10.03, -2.588], [-4.012, 6.018, -2.588], [-4.012, 10.03, -2.588], [0.0, 2.006, -2.588], [0.0, 6.018, -2.588], [-4.012, 4.012, -1.294], [-4.012, 8.024, -1.294], [0.0, 0.0, -1.294], [0.0, 4.012, -1.294], [0.0, 8.024, -1.294], [-6.018, 4.012, 0.0], [2.006, 4.012, 0.0], [2.006, 8.024, 0.0], [-2.006, 4.012, 0.0], [-2.006, 8.024, 0.0], [-2.006, 10.03, 1.552], [-6.018, 6.018, 1.552], [2.006, 6.018, 1.552], [-2.006, 2.006, 1.552], [-2.006, 6.018, 1.552], [0.0, 10.03, 3.104], [-4.012, 6.018, 3.104], [-4.012, 10.03, 3.104], [0.0, 2.006, 3.104], [0.0, 6.018, 3.104], [-4.012, 4.012, 4.398], [-4.012, 8.024, 4.398], [0.0, 0.0, 4.398], [0.0, 4.012, 4.398], [0.0, 8.024, 4.398], [-6.01, 3.993, 5.679], [1.997, 3.997, 5.678], [2.006, 8.056, 5.673], [-1.997, 4.022, 5.727], [-2.013, 7.984, 5.707], [1.906, 6.037, 7.176], [-5.949, 5.998, 7.225], [-2.033, 10.008, 7.235], [-1.935, 2.006, 7.285], [-2.03, 6.009, 7.335], [-4.125, 9.998, 8.697], [-4.007, 2.01, 8.733], [0.131, 1.92, 8.823], [0.01, 6.02, 8.866], [-4.05, 6.058, 8.916], [-4.025, 11.915, 10.081], [-4.022, 3.978, 10.128], [0.239, 3.945, 10.105], [0.014, 8.076, 10.123], [-4.109, 8.135, 10.173], [-1.881, 3.854, 11.06], [-2.083, 10.906, 11.272], [-2.043, 8.631, 11.352], [2.028, 8.266, 11.428], [2.034, 4.25, 11.646], [-2.381, 2.289, 12.677], [-4.752, 4.255, 12.653], [1.304, 6.304, 12.717], [-3.728, 11.634, 12.822], [-1.891, 5.18, 12.947], [-5.415, 6.605, 13.38], [-2.369, 7.499, 13.524], [0.44, 8.336, 13.782], [-0.469, 1.54, 14.095], [-6.028, 3.1, 14.529], [0.052, 5.086, 14.446], [-4.943, 10.194, 14.43], [-3.236, 4.032, 14.617], [-4.2, 7.944, 15.262], [1.013, 2.966, 15.386], [-1.367, 8.839, 15.431], [-2.525, 1.775, 15.507], [-0.519, 6.596, 16.384], [-3.558, 5.748, 16.397], [2.475, 7.649, 16.395], [-6.499, 4.695, 16.419], [2.127, 4.246, 17.192], [-0.983, 3.085, 17.105], [-3.083, 9.193, 17.248], [-4.166, 2.086, 17.326], [1.282, 6.389, 18.182], [-1.79, 5.315, 18.124], [-3.791, 11.438, 18.202], [-4.755, 4.37, 18.166], [0.457, 8.524, 19.146], [-2.522, 7.552, 19.078], [-0.521, 1.622, 19.182], [-5.383, 6.636, 19.02], [-0.002, 5.088, 19.905], [-3.005, 4.008, 19.946], [-5.016, 10.163, 20.042], [-6.006, 3.058, 19.948], [-1.34, 8.846, 20.912], [-4.254, 7.924, 20.926], [-2.398, 1.772, 20.974], [0.936, 2.955, 20.8], [-0.612, 6.626, 21.825], [-3.598, 5.63, 21.772], [2.453, 7.603, 22.062], [-6.319, 4.771, 21.752], [1.981, 4.213, 22.726], [-0.964, 3.181, 22.456], [-3.063, 9.224, 22.735], [-4.111, 2.069, 22.76]]}, "structure_relaxed_in_r2scan": {"lattice_angstrom": [[4.012, 8.024, 0.0], [-8.024, 4.012, 0.0], [2.216, -2.805, 38.842]], "species": ["Pt", "Pt", "Pt", "Pt", "Ge", "Ge", "Ge", "Ge", "Ge", "Ge", "Ge", "Ge", "Pt", "Pt", "Pt", "Pt", "P", "P", "Pt", "P", "P", "In", "In", "In", "In", "In", "P", "P", "P", "P", "P", "Al", "Al", "Al", "Al", "Al", "P", "P", "P", "P", "P", "In", "In", "In", "In", "In", "P", "P", "P", "P", "P", "Al", "Al", "Al", "Al", "Al", "P", "P", "P", "P", "P", "In", "In", "In", "In", "In", "P", "P", "P", "P", "P", "Al", "Al", "Al", "Al", "Al", "P", "P", "P", "P", "P", "In", "In", "In", "In", "In", "P", "P", "P", "P", "P", "Al", "Al", "Al", "Al", "Al", "P", "P", "P", "P", "P", "Pt", "Pt", "Pt", "Pt", "Pt", "Ge", "Ge", "Ge", "Ge", "Ge", "Ge", "Ge", "Ge", "Pt", "Pt", "Pt", "Pt", "Ge", "Ge", "Ge", "Ge", "Ge", "Ge", "Ge", "Ge", "Pt", "Pt", "Pt", "Pt", "Ge", "Ge", "Ge", "Ge", "Ge", "Ge", "Ge", "Ge", "Pt", "Pt", "Pt", "Pt", "Ge", "Ge", "Ge", "Ge", "Ge", "Ge", "Ge", "Ge"], "cartesian_positions_angstrom": [[-1.665, 2.321, -15.326], [-4.088, 8.063, -15.336], [1.178, 3.063, -15.111], [-1.231, 9.111, -15.11], [-2.406, 4.562, -14.545], [2.964, 6.201, -14.389], [-6.026, 3.287, -14.141], [0.433, 5.745, -14.09], [-5.047, 6.584, -13.42], [-0.217, 1.829, -13.342], [-3.442, 2.067, -13.583], [-2.479, 7.775, -13.266], [-4.194, 4.352, -12.791], [0.007, 7.956, -12.694], [-3.962, 11.475, -12.561], [-1.473, 5.544, -12.502], [-3.849, 9.098, -11.795], [-0.443, 3.541, -11.673], [1.922, 4.081, -11.666], [1.953, 7.862, -11.434], [-6.0, 4.044, -11.309], [-2.031, 6.03, -9.99], [-1.814, 1.949, -9.972], [-2.123, 9.963, -9.879], [-6.047, 6.143, -9.842], [1.955, 5.987, -9.713], [-3.962, 1.979, -8.454], [-3.985, 6.048, -8.339], [-0.103, 5.994, -8.258], [0.02, 1.983, -8.208], [-4.031, 10.046, -8.187], [-4.015, 3.98, -7.084], [0.02, 8.048, -7.035], [-3.996, 8.018, -6.965], [-0.035, 3.998, -6.957], [0.016, 0.002, -6.918], [-5.973, 4.006, -5.693], [2.0, 4.008, -5.689], [1.994, 8.027, -5.681], [-2.05, 4.004, -5.698], [-1.976, 8.031, -5.697], [-2.006, 10.03, -4.14], [-6.018, 6.018, -4.14], [2.006, 6.018, -4.14], [-2.006, 2.006, -4.14], [-2.006, 6.018, -4.14], [0.0, 10.03, -2.588], [-4.012, 6.018, -2.588], [-4.012, 10.03, -2.588], [0.0, 2.006, -2.588], [0.0, 6.018, -2.588], [-4.012, 4.012, -1.294], [-4.012, 8.024, -1.294], [0.0, 0.0, -1.294], [0.0, 4.012, -1.294], [0.0, 8.024, -1.294], [-6.018, 4.012, 0.0], [2.006, 4.012, 0.0], [2.006, 8.024, 0.0], [-2.006, 4.012, 0.0], [-2.006, 8.024, 0.0], [-2.006, 10.03, 1.552], [-6.018, 6.018, 1.552], [2.006, 6.018, 1.552], [-2.006, 2.006, 1.552], [-2.006, 6.018, 1.552], [0.0, 10.03, 3.104], [-4.012, 6.018, 3.104], [-4.012, 10.03, 3.104], [0.0, 2.006, 3.104], [0.0, 6.018, 3.104], [-4.012, 4.012, 4.398], [-4.012, 8.024, 4.398], [0.0, 0.0, 4.398], [0.0, 4.012, 4.398], [0.0, 8.024, 4.398], [-6.014, 4.021, 5.687], [1.993, 4.014, 5.688], [2.004, 8.073, 5.684], [-2.0, 4.024, 5.73], [-2.013, 7.999, 5.71], [1.903, 6.057, 7.181], [-5.986, 6.022, 7.24], [-2.037, 10.03, 7.219], [-1.952, 2.02, 7.298], [-2.043, 6.016, 7.318], [-4.118, 10.044, 8.692], [-4.031, 2.062, 8.75], [0.095, 1.955, 8.867], [-0.01, 6.05, 8.854], [-4.061, 6.101, 8.898], [-4.053, 11.93, 10.102], [-4.069, 4.043, 10.116], [0.225, 4.002, 10.118], [-0.041, 8.11, 10.089], [-4.117, 8.178, 10.146], [-1.915, 3.921, 11.077], [-2.094, 10.992, 11.351], [-2.07, 8.697, 11.34], [1.949, 8.248, 11.425], [2.042, 4.259, 11.632], [-2.328, 2.302, 12.648], [-4.618, 4.256, 12.649], [1.377, 6.3, 12.765], [-3.9, 11.467, 12.799], [-1.891, 5.183, 12.968], [-5.379, 6.592, 13.338], [-2.346, 7.526, 13.476], [0.501, 8.322, 13.83], [-0.41, 1.506, 14.007], [-6.022, 3.096, 14.426], [0.061, 5.068, 14.449], [-4.996, 10.109, 14.563], [-3.148, 3.967, 14.673], [-4.175, 7.885, 15.263], [1.021, 2.931, 15.349], [-1.374, 8.836, 15.392], [-2.419, 1.745, 15.526], [-0.518, 6.602, 16.383], [-3.524, 5.713, 16.414], [2.495, 7.638, 16.45], [-6.499, 4.668, 16.363], [2.121, 4.191, 17.176], [-0.92, 3.072, 17.114], [-3.042, 9.137, 17.24], [-4.143, 2.033, 17.28], [1.267, 6.34, 18.176], [-1.736, 5.301, 18.135], [-3.726, 11.402, 18.201], [-4.767, 4.316, 18.106], [0.452, 8.497, 19.116], [-2.5, 7.541, 19.07], [-0.473, 1.579, 19.226], [-5.38, 6.593, 18.994], [0.036, 5.061, 19.934], [-3.012, 3.992, 19.891], [-4.999, 10.155, 20.001], [-5.954, 3.037, 19.94], [-1.328, 8.816, 20.921], [-4.235, 7.895, 20.882], [-2.407, 1.74, 20.92], [0.978, 2.919, 20.797], [-0.595, 6.583, 21.833], [-3.586, 5.567, 21.75], [2.483, 7.581, 22.041], [-6.287, 4.732, 21.746], [1.992, 4.213, 22.691], [-0.979, 3.165, 22.404], [-3.099, 9.219, 22.692], [-4.071, 2.033, 22.743]]}}, {"contact_face": "(010)", "contact_strains_percent": [-1.5, -4.4], "area_angstrom2": 64.4, "formula": "Al16Ge34In20P34Pt20", "electron_barrier_eV": 1.38, "hole_barrier_eV": 0.85, "interface_energy_J_per_m2": 0.8, "k_mesh": [4, 4, 1], "largest_force_eV_per_angstrom": 0.08, "relaxation_settled": true, "thickest_mixed_layer_angstrom": 0.0, "contact_atoms": 54, "contact_atoms_over_3.6_angstrom_from_the_semiconductors": 36, "structure_from_the_learned_potential": {"lattice_angstrom": [[8.024, 0.0, 0.0], [0.0, 8.024, 0.0], [-0.441, 3.33, 40.031]], "species": ["Pt", "Pt", "Pt", "Pt", "Ge", "Ge", "Ge", "Ge", "Ge", "Ge", "Ge", "Ge", "Pt", "Pt", "Pt", "Pt", "P", "P", "In", "In", "In", "In", "P", "P", "P", "P", "Al", "Al", "Al", "Al", "P", "P", "P", "P", "In", "In", "In", "In", "P", "P", "P", "P", "Al", "Al", "Al", "Al", "P", "P", "P", "P", "In", "In", "In", "In", "P", "P", "P", "P", "Al", "Al", "Al", "Al", "P", "P", "P", "P", "In", "In", "In", "In", "P", "P", "P", "P", "Al", "Al", "Al", "Al", "P", "P", "P", "P", "In", "In", "In", "In", "Ge", "Ge", "Pt", "Pt", "Pt", "Pt", "Ge", "Ge", "Ge", "Ge", "Ge", "Ge", "Ge", "Ge", "Pt", "Pt", "Pt", "Pt", "Ge", "Ge", "Ge", "Ge", "Ge", "Ge", "Ge", "Ge", "Pt", "Pt", "Pt", "Pt", "Ge", "Ge", "Ge", "Ge", "Ge", "Ge", "Ge", "Ge"], "cartesian_positions_angstrom": [[5.582, 5.242, -15.308], [7.566, 3.154, -15.211], [1.561, 1.146, -15.192], [3.62, 7.207, -15.127], [5.089, 2.899, -14.691], [1.228, 6.752, -14.438], [7.268, 0.744, -14.259], [3.196, 4.795, -14.212], [4.481, 0.332, -12.92], [6.168, 5.708, -12.918], [0.248, 3.709, -12.808], [2.315, 1.562, -12.796], [6.176, 2.392, -12.588], [0.602, 6.028, -12.201], [2.589, 3.94, -11.915], [6.663, 7.865, -11.788], [4.976, 4.14, -11.507], [1.045, 0.163, -11.283], [2.024, 5.801, -9.883], [6.09, 1.782, -9.927], [6.01, 6.08, -9.853], [1.994, 2.285, -9.811], [4.065, 1.971, -8.344], [3.993, 6.059, -8.292], [0.008, 5.973, -8.268], [-0.012, 2.074, -8.256], [4.037, 4.004, -7.04], [0.019, 8.028, -7.029], [4.004, 0.021, -6.984], [8.008, 4.03, -6.932], [6.031, 0.0, -5.71], [5.994, 4.014, -5.674], [2.003, 0.003, -5.692], [2.037, 4.006, -5.703], [6.018, 6.018, -4.14], [6.018, 2.006, -4.14], [2.006, 6.018, -4.14], [2.006, 2.006, -4.14], [0.0, 6.018, -2.588], [0.0, 2.006, -2.588], [4.012, 6.018, -2.588], [4.012, 2.006, -2.588], [0.0, 0.0, -1.294], [8.024, 4.012, -1.294], [4.012, 8.024, -1.294], [4.012, 4.012, -1.294], [6.018, 0.0, 0.0], [6.018, 4.012, 0.0], [2.006, 0.0, 0.0], [2.006, 4.012, 0.0], [6.018, 6.018, 1.552], [6.018, 2.006, 1.552], [2.006, 6.018, 1.552], [2.006, 2.006, 1.552], [0.0, 6.018, 3.104], [0.0, 2.006, 3.104], [4.012, 6.018, 3.104], [4.012, 2.006, 3.104], [0.0, 0.0, 4.398], [8.024, 4.012, 4.398], [4.012, 8.024, 4.398], [4.012, 4.012, 4.398], [6.016, -0.002, 5.692], [6.02, 4.0, 5.689], [2.009, -0.013, 5.69], [2.004, 4.01, 5.69], [5.998, 6.01, 7.239], [1.986, 1.999, 7.239], [2.018, 6.011, 7.26], [6.03, 2.0, 7.259], [8.009, 6.023, 8.777], [3.998, 2.01, 8.776], [4.02, 5.991, 8.832], [0.008, 1.978, 8.832], [8.015, 4.031, 10.072], [4.003, 0.02, 10.074], [0.004, 7.978, 10.142], [4.016, 3.965, 10.14], [6.06, 3.919, 11.393], [2.048, 7.932, 11.394], [1.959, 4.011, 11.407], [5.971, -0.002, 11.408], [5.777, 5.944, 12.915], [1.767, 1.933, 12.914], [6.27, 1.919, 13.079], [2.257, 5.932, 13.078], [3.859, 3.036, 14.414], [7.87, 7.051, 14.412], [4.15, 5.478, 15.08], [0.141, 1.469, 15.081], [2.113, 7.499, 15.367], [6.127, 3.49, 15.363], [6.506, 5.852, 16.105], [2.495, 1.837, 16.109], [0.422, 3.765, 16.119], [4.432, 7.774, 16.117], [7.485, 0.866, 17.458], [3.467, 4.872, 17.454], [1.477, 6.896, 17.661], [5.487, 2.887, 17.655], [1.12, 4.505, 18.402], [7.113, 6.512, 18.452], [3.101, 2.496, 18.457], [5.136, 0.497, 18.395], [4.73, 6.132, 19.219], [2.784, 0.153, 19.325], [6.796, 4.169, 19.313], [0.724, 2.119, 19.235], [1.731, 5.153, 20.752], [7.767, 7.148, 20.789], [3.758, 3.124, 20.796], [5.774, 1.152, 20.728], [4.102, 5.508, 21.57], [2.11, 7.522, 21.657], [6.14, 3.517, 21.636], [0.108, 1.494, 21.603], [4.494, 7.902, 22.409], [2.48, 1.858, 22.524], [6.474, 5.872, 22.474], [0.483, 3.867, 22.469], [3.401, 4.784, 23.848], [1.476, 6.891, 24.036], [5.522, 2.917, 24.004], [7.491, 0.811, 23.922]]}, "structure_relaxed_in_r2scan": {"lattice_angstrom": [[8.024, 0.0, 0.0], [0.0, 8.024, 0.0], [-0.443, 3.293, 39.998]], "species": ["Pt", "Pt", "Pt", "Pt", "Ge", "Ge", "Ge", "Ge", "Ge", "Ge", "Ge", "Ge", "Pt", "Pt", "Pt", "Pt", "P", "P", "In", "In", "In", "In", "P", "P", "P", "P", "Al", "Al", "Al", "Al", "P", "P", "P", "P", "In", "In", "In", "In", "P", "P", "P", "P", "Al", "Al", "Al", "Al", "P", "P", "P", "P", "In", "In", "In", "In", "P", "P", "P", "P", "Al", "Al", "Al", "Al", "P", "P", "P", "P", "In", "In", "In", "In", "P", "P", "P", "P", "Al", "Al", "Al", "Al", "P", "P", "P", "P", "In", "In", "In", "In", "Ge", "Ge", "Pt", "Pt", "Pt", "Pt", "Ge", "Ge", "Ge", "Ge", "Ge", "Ge", "Ge", "Ge", "Pt", "Pt", "Pt", "Pt", "Ge", "Ge", "Ge", "Ge", "Ge", "Ge", "Ge", "Ge", "Pt", "Pt", "Pt", "Pt", "Ge", "Ge", "Ge", "Ge", "Ge", "Ge", "Ge", "Ge"], "cartesian_positions_angstrom": [[5.547, 5.248, -15.289], [7.58, 3.168, -15.251], [1.546, 1.151, -15.186], [3.607, 7.24, -15.13], [5.159, 2.874, -14.688], [1.224, 6.791, -14.452], [7.227, 0.781, -14.285], [3.191, 4.841, -14.23], [4.45, 0.289, -12.895], [6.15, 5.687, -12.914], [0.265, 3.667, -12.834], [2.293, 1.546, -12.778], [6.131, 2.391, -12.52], [0.568, 6.012, -12.218], [2.591, 3.947, -11.928], [6.674, 7.858, -11.823], [4.969, 4.188, -11.506], [1.047, 0.134, -11.307], [2.062, 5.79, -9.92], [6.077, 1.747, -9.897], [6.019, 6.081, -9.838], [1.991, 2.286, -9.821], [4.052, 1.973, -8.348], [3.996, 6.064, -8.299], [0.038, 5.96, -8.303], [-0.009, 2.058, -8.267], [4.037, 4.008, -7.037], [0.027, 8.012, -7.032], [3.999, 0.02, -6.98], [8.01, 4.024, -6.943], [6.033, -0.001, -5.713], [5.999, 4.016, -5.679], [2.0, 0.002, -5.689], [2.033, 4.006, -5.702], [6.018, 6.018, -4.14], [6.018, 2.006, -4.14], [2.006, 6.018, -4.14], [2.006, 2.006, -4.14], [0.0, 6.018, -2.588], [0.0, 2.006, -2.588], [4.012, 6.018, -2.588], [4.012, 2.006, -2.588], [0.0, 0.0, -1.294], [8.024, 4.012, -1.294], [4.012, 8.024, -1.294], [4.012, 4.012, -1.294], [6.018, 0.0, 0.0], [6.018, 4.012, 0.0], [2.006, 0.0, 0.0], [2.006, 4.012, 0.0], [6.018, 6.018, 1.552], [6.018, 2.006, 1.552], [2.006, 6.018, 1.552], [2.006, 2.006, 1.552], [0.0, 6.018, 3.104], [0.0, 2.006, 3.104], [4.012, 6.018, 3.104], [4.012, 2.006, 3.104], [0.0, 0.0, 4.398], [8.024, 4.012, 4.398], [4.012, 8.024, 4.398], [4.012, 4.012, 4.398], [6.014, 0.003, 5.699], [6.018, 4.003, 5.699], [2.007, -0.009, 5.699], [2.003, 4.015, 5.699], [5.994, 6.014, 7.239], [1.981, 2.002, 7.239], [2.016, 6.014, 7.262], [6.027, 2.003, 7.263], [8.004, 6.031, 8.774], [3.991, 2.018, 8.774], [4.017, 6.0, 8.831], [0.005, 1.987, 8.83], [8.004, 4.043, 10.069], [3.991, 0.031, 10.072], [-0.013, 7.986, 10.138], [3.999, 3.974, 10.137], [6.046, 3.933, 11.402], [2.033, 7.946, 11.406], [1.946, 4.034, 11.412], [5.957, 0.021, 11.412], [5.822, 5.968, 12.912], [1.808, 1.959, 12.914], [6.325, 1.939, 13.063], [2.302, 5.95, 13.067], [3.873, 3.013, 14.445], [7.879, 7.033, 14.449], [4.17, 5.466, 15.097], [0.162, 1.462, 15.099], [2.124, 7.503, 15.372], [6.136, 3.497, 15.365], [6.555, 5.836, 16.127], [2.542, 1.815, 16.135], [0.414, 3.692, 16.181], [4.427, 7.696, 16.178], [7.511, 0.863, 17.499], [3.489, 4.86, 17.494], [1.484, 6.89, 17.68], [5.49, 2.885, 17.671], [1.147, 4.525, 18.423], [7.112, 6.515, 18.467], [3.102, 2.491, 18.477], [5.162, 0.522, 18.411], [4.747, 6.162, 19.224], [2.809, 0.16, 19.314], [6.821, 4.182, 19.302], [0.742, 2.149, 19.254], [1.734, 5.156, 20.771], [7.75, 7.158, 20.804], [3.746, 3.122, 20.813], [5.774, 1.141, 20.755], [4.092, 5.502, 21.55], [2.097, 7.519, 21.636], [6.121, 3.503, 21.61], [0.111, 1.504, 21.601], [4.47, 7.882, 22.38], [2.471, 1.851, 22.506], [6.462, 5.858, 22.43], [0.45, 3.871, 22.438], [3.371, 4.795, 23.833], [1.476, 6.876, 24.008], [5.493, 2.878, 23.959], [7.456, 0.791, 23.913]]}}, {"contact_face": "(110)", "contact_strains_percent": [0.4, -4.4], "area_angstrom2": 48.3, "formula": "Al12Ge24In15P25Pt16", "electron_barrier_eV": 1.39, "hole_barrier_eV": 0.84, "interface_energy_J_per_m2": 0.84, "rough_electron_barriers_at_the_semiconductors_upper_and_lower_faces_from_the_field_in_its_middle_eV": [1.54, 1.25], "k_mesh": [6, 4, 1], "largest_force_eV_per_angstrom": 0.061, "relaxation_settled": true, "thickest_mixed_layer_angstrom": 0.0, "contact_atoms": 40, "contact_atoms_over_3.6_angstrom_from_the_semiconductors": 24, "structure_from_the_learned_potential": {"lattice_angstrom": [[4.012, 4.012, 0.0], [-8.024, 4.012, 0.0], [-0.146, 0.096, 39.933]], "species": ["Ge", "Ge", "Ge", "Ge", "Ge", "Ge", "Pt", "Pt", "Pt", "Pt", "P", "In", "In", "In", "P", "P", "P", "Al", "Al", "Al", "P", "P", "P", "In", "In", "In", "P", "P", "P", "Al", "Al", "Al", "P", "P", "P", "In", "In", "In", "P", "P", "P", "Al", "Al", "Al", "P", "P", "P", "In", "In", "In", "P", "P", "P", "Al", "Al", "Al", "P", "P", "P", "In", "In", "In", "Ge", "Pt", "Pt", "Pt", "Ge", "Pt", "Ge", "Ge", "Ge", "Ge", "Ge", "Ge", "Pt", "Pt", "Pt", "Pt", "Ge", "Ge", "Ge", "Ge", "Ge", "Ge", "Ge", "Ge", "Pt", "Pt", "Pt", "Pt", "Ge", "Ge"], "cartesian_positions_angstrom": [[-3.176, 3.336, -14.516], [-1.144, 5.412, -14.505], [0.643, 3.702, -14.147], [-1.465, 1.574, -14.124], [-4.292, 6.463, -13.058], [-6.364, 4.54, -12.957], [-3.93, 4.109, -12.318], [-1.944, 6.16, -12.312], [-0.018, 2.264, -12.262], [2.153, 4.087, -12.108], [-1.712, 3.868, -11.499], [1.861, 2.493, -9.976], [-1.973, 1.757, -9.916], [-1.971, 6.04, -9.704], [-4.118, 6.022, -8.364], [0.001, 2.01, -8.278], [-3.944, 1.998, -8.247], [-3.996, 8.015, -7.014], [-4.016, 4.035, -7.01], [-0.005, 3.997, -6.963], [-6.013, 4.003, -5.7], [2.023, 4.01, -5.694], [-2.021, 4.023, -5.692], [-2.006, 6.018, -4.14], [-6.018, 6.018, -4.14], [-2.006, 2.006, -4.14], [0.0, 6.018, -2.588], [-4.012, 6.018, -2.588], [0.0, 2.006, -2.588], [-4.012, 4.012, -1.294], [0.0, 0.0, -1.294], [0.0, 4.012, -1.294], [-6.018, 4.012, 0.0], [2.006, 4.012, 0.0], [-2.006, 4.012, 0.0], [-2.006, 6.018, 1.552], [-6.018, 6.018, 1.552], [-2.006, 2.006, 1.552], [0.0, 6.018, 3.104], [-4.012, 6.018, 3.104], [0.0, 2.006, 3.104], [-4.012, 4.012, 4.398], [0.0, 0.0, 4.398], [0.0, 4.012, 4.398], [-6.016, 4.0, 5.685], [2.007, 4.006, 5.691], [-2.008, 4.01, 5.692], [-6.022, 6.002, 7.241], [-2.011, 2.004, 7.251], [-2.006, 6.016, 7.258], [0.003, 1.989, 8.796], [-4.021, 6.018, 8.801], [0.0, 6.003, 8.81], [-3.989, 4.012, 10.096], [0.01, 3.986, 10.112], [3.976, 4.004, 10.115], [-6.034, 4.032, 11.336], [-1.982, 3.859, 11.392], [1.989, 4.04, 11.48], [-1.684, 5.967, 12.755], [1.751, 1.995, 12.996], [-1.972, 1.923, 13.287], [-3.992, 5.091, 14.573], [-4.405, 2.65, 14.948], [-1.78, 4.078, 14.97], [0.172, 1.742, 15.087], [-6.45, 3.834, 15.813], [-4.782, 6.915, 16.004], [-2.851, 2.963, 16.896], [-0.664, 5.044, 16.892], [0.935, 3.134, 17.066], [-1.122, 1.231, 17.18], [-3.974, 6.09, 18.198], [-5.983, 4.101, 18.282], [2.44, 3.736, 19.244], [0.409, 1.754, 19.218], [-1.584, 5.743, 19.148], [-3.604, 3.767, 19.149], [0.765, 5.414, 20.066], [-1.243, 3.394, 20.072], [-0.075, 0.244, 21.215], [1.921, 2.24, 21.209], [-2.354, 6.5, 21.429], [-4.356, 4.511, 21.435], [-1.192, 3.354, 22.567], [0.807, 5.357, 22.558], [-2.846, 5.002, 23.453], [-4.871, 3.013, 23.426], [1.164, 3.003, 23.486], [-0.851, 1.002, 23.492], [-4.499, 6.652, 24.356], [-6.52, 4.662, 24.438]]}, "structure_relaxed_in_r2scan": {"lattice_angstrom": [[4.012, 4.012, 0.0], [-8.024, 4.012, 0.0], [-0.074, 0.03, 39.921]], "species": ["Ge", "Ge", "Ge", "Ge", "Ge", "Ge", "Pt", "Pt", "Pt", "Pt", "P", "In", "In", "In", "P", "P", "P", "Al", "Al", "Al", "P", "P", "P", "In", "In", "In", "P", "P", "P", "Al", "Al", "Al", "P", "P", "P", "In", "In", "In", "P", "P", "P", "Al", "Al", "Al", "P", "P", "P", "In", "In", "In", "P", "P", "P", "Al", "Al", "Al", "P", "P", "P", "In", "In", "In", "Ge", "Pt", "Pt", "Pt", "Ge", "Pt", "Ge", "Ge", "Ge", "Ge", "Ge", "Ge", "Pt", "Pt", "Pt", "Pt", "Ge", "Ge", "Ge", "Ge", "Ge", "Ge", "Ge", "Ge", "Pt", "Pt", "Pt", "Pt", "Ge", "Ge"], "cartesian_positions_angstrom": [[-3.196, 3.381, -14.525], [-1.177, 5.451, -14.502], [0.592, 3.733, -14.147], [-1.526, 1.603, -14.126], [-4.318, 6.474, -13.065], [-6.402, 4.564, -12.932], [-3.959, 4.133, -12.332], [-1.974, 6.18, -12.292], [-0.083, 2.287, -12.239], [2.097, 4.091, -12.091], [-1.756, 3.889, -11.516], [1.883, 2.452, -9.99], [-1.891, 1.773, -9.91], [-1.961, 6.041, -9.684], [-4.113, 6.007, -8.364], [0.044, 1.986, -8.253], [-3.902, 1.976, -8.281], [-3.983, 7.988, -6.993], [-4.001, 4.013, -7.016], [0.012, 3.994, -6.964], [-5.996, 3.994, -5.702], [2.03, 4.01, -5.691], [-2.007, 4.023, -5.701], [-2.006, 6.018, -4.14], [-6.018, 6.018, -4.14], [-2.006, 2.006, -4.14], [0.0, 6.018, -2.588], [-4.012, 6.018, -2.588], [0.0, 2.006, -2.588], [-4.012, 4.012, -1.294], [0.0, 0.0, -1.294], [0.0, 4.012, -1.294], [-6.018, 4.012, 0.0], [2.006, 4.012, 0.0], [-2.006, 4.012, 0.0], [-2.006, 6.018, 1.552], [-6.018, 6.018, 1.552], [-2.006, 2.006, 1.552], [0.0, 6.018, 3.104], [-4.012, 6.018, 3.104], [0.0, 2.006, 3.104], [-4.012, 4.012, 4.398], [0.0, 0.0, 4.398], [0.0, 4.012, 4.398], [-6.018, 4.004, 5.688], [2.004, 4.01, 5.697], [-2.01, 4.016, 5.694], [-6.031, 6.004, 7.241], [-2.017, 2.011, 7.25], [-2.019, 6.02, 7.256], [-0.006, 1.997, 8.793], [-4.034, 6.025, 8.804], [-0.013, 6.015, 8.8], [-4.015, 4.019, 10.09], [-0.0, 4.002, 10.092], [3.956, 4.012, 10.112], [-6.058, 4.032, 11.357], [-1.995, 3.869, 11.35], [1.962, 4.071, 11.481], [-1.74, 5.954, 12.753], [1.659, 2.026, 12.949], [-1.989, 1.974, 13.255], [-4.034, 5.117, 14.553], [-4.393, 2.672, 14.902], [-1.821, 4.148, 15.003], [0.13, 1.738, 15.079], [-6.447, 3.864, 15.799], [-4.748, 6.912, 16.032], [-2.846, 2.968, 16.913], [-0.596, 5.049, 16.885], [0.951, 3.088, 17.074], [-1.141, 1.225, 17.222], [-3.959, 6.09, 18.236], [-5.964, 4.102, 18.26], [2.454, 3.736, 19.268], [0.419, 1.764, 19.184], [-1.562, 5.747, 19.153], [-3.592, 3.762, 19.172], [0.774, 5.402, 20.082], [-1.238, 3.404, 20.074], [-0.026, 0.252, 21.201], [1.933, 2.202, 21.2], [-2.335, 6.488, 21.444], [-4.348, 4.501, 21.453], [-1.158, 3.33, 22.549], [0.834, 5.338, 22.556], [-2.817, 4.989, 23.455], [-4.834, 2.99, 23.444], [1.2, 2.978, 23.474], [-0.82, 0.986, 23.476], [-4.477, 6.655, 24.35], [-6.495, 4.642, 24.436]]}}, {"contact_face": "(110)", "contact_strains_percent": [5.8, 0.8], "area_angstrom2": 80.5, "formula": "Al20Ge36In26P44Pt24", "electron_barrier_eV": 1.31, "hole_barrier_eV": 0.92, "interface_energy_J_per_m2": 0.74, "rough_electron_barriers_at_the_semiconductors_upper_and_lower_faces_from_the_field_in_its_middle_eV": [1.38, 1.23], "k_mesh": [4, 4, 1], "largest_force_eV_per_angstrom": 0.105, "relaxation_settled": true, "thickest_mixed_layer_angstrom": 0.0, "contact_atoms": 60, "contact_atoms_over_3.6_angstrom_from_the_semiconductors": 34, "structure_from_the_learned_potential": {"lattice_angstrom": [[4.012, 8.024, 0.0], [-8.024, 4.012, 0.0], [-1.176, 1.563, 39.615]], "species": ["Ge", "Ge", "Ge", "Ge", "Ge", "Ge", "Ge", "Ge", "Ge", "Pt", "Pt", "Pt", "Pt", "Pt", "Pt", "P", "P", "P", "P", "In", "In", "In", "In", "In", "P", "P", "P", "P", "P", "Al", "Al", "Al", "Al", "Al", "P", "P", "P", "P", "P", "In", "In", "In", "In", "In", "P", "P", "P", "P", "P", "Al", "Al", "Al", "Al", "Al", "P", "P", "P", "P", "P", "In", "In", "In", "In", "In", "P", "P", "P", "P", "P", "Al", "Al", "Al", "Al", "Al", "P", "P", "P", "P", "P", "In", "In", "In", "In", "In", "P", "P", "P", "P", "P", "Al", "Al", "Al", "Al", "Al", "P", "P", "P", "P", "P", "In", "In", "In", "In", "In", "In", "Pt", "Pt", "Pt", "Pt", "Pt", "Pt", "Ge", "Ge", "Ge", "Ge", "Ge", "Ge", "Ge", "Ge", "Ge", "Ge", "Ge", "Ge", "Pt", "Pt", "Pt", "Pt", "Pt", "Pt", "Ge", "Ge", "Ge", "Ge", "Ge", "Ge", "Ge", "Ge", "Ge", "Ge", "Ge", "Ge", "Pt", "Pt", "Pt", "Pt", "Pt", "Pt", "Ge", "Ge", "Ge"], "cartesian_positions_angstrom": [[1.332, 6.936, -14.649], [-1.181, 8.315, -14.554], [-4.141, 9.271, -14.217], [-1.553, 1.13, -14.331], [-6.829, 3.478, -14.051], [-4.257, 2.642, -14.044], [-0.967, 4.55, -13.278], [1.29, 2.912, -13.159], [-3.356, 6.102, -13.057], [1.276, 5.491, -12.672], [-0.944, 7.043, -12.437], [-0.01, 0.911, -12.435], [-2.271, 2.524, -12.405], [-4.711, 7.887, -12.043], [-5.521, 4.089, -11.885], [2.492, 7.295, -11.667], [0.737, 8.498, -11.516], [-3.305, 4.348, -11.41], [-2.566, 8.105, -11.164], [-5.874, 6.083, -10.081], [-2.005, 10.324, -9.986], [2.16, 5.4, -9.885], [-2.041, 2.1, -9.722], [-2.098, 6.05, -9.676], [0.105, 2.025, -8.392], [0.081, 5.95, -8.378], [-3.957, 10.04, -8.291], [-0.079, 10.086, -8.25], [-4.113, 6.033, -8.154], [0.024, 8.005, -7.056], [-0.021, 0.02, -7.042], [0.018, 3.999, -7.01], [-3.969, 8.062, -6.956], [-4.044, 4.028, -6.919], [-6.071, 4.011, -5.675], [2.017, 4.024, -5.688], [2.005, 8.033, -5.722], [-1.988, 4.005, -5.694], [-1.952, 8.008, -5.694], [-2.006, 10.03, -4.14], [-6.018, 6.018, -4.14], [2.006, 6.018, -4.14], [-2.006, 2.006, -4.14], [-2.006, 6.018, -4.14], [0.0, 10.03, -2.588], [-4.012, 6.018, -2.588], [-4.012, 10.03, -2.588], [0.0, 2.006, -2.588], [0.0, 6.018, -2.588], [-4.012, 4.012, -1.294], [-4.012, 8.024, -1.294], [0.0, 0.0, -1.294], [0.0, 4.012, -1.294], [0.0, 8.024, -1.294], [-6.018, 4.012, 0.0], [2.006, 4.012, 0.0], [2.006, 8.024, 0.0], [-2.006, 4.012, 0.0], [-2.006, 8.024, 0.0], [-2.006, 10.03, 1.552], [-6.018, 6.018, 1.552], [2.006, 6.018, 1.552], [-2.006, 2.006, 1.552], [-2.006, 6.018, 1.552], [0.0, 10.03, 3.104], [-4.012, 6.018, 3.104], [-4.012, 10.03, 3.104], [0.0, 2.006, 3.104], [0.0, 6.018, 3.104], [-4.012, 4.012, 4.398], [-4.012, 8.024, 4.398], [0.0, 0.0, 4.398], [0.0, 4.012, 4.398], [0.0, 8.024, 4.398], [-6.018, 4.004, 5.687], [2.006, 3.995, 5.693], [2.004, 8.017, 5.688], [-2.002, 4.021, 5.694], [-2.006, 8.014, 5.694], [-2.001, 2.007, 7.236], [1.98, 6.005, 7.24], [-2.011, 10.025, 7.248], [-6.024, 5.999, 7.258], [-1.995, 6.022, 7.27], [-4.034, 10.039, 8.774], [0.006, 9.985, 8.79], [-4.012, 5.951, 8.805], [-0.01, 2.042, 8.804], [0.009, 6.026, 8.846], [-4.037, 8.002, 10.022], [-0.042, 0.022, 10.074], [-3.943, 3.926, 10.123], [0.073, 8.032, 10.16], [-0.053, 4.028, 10.166], [-6.033, 3.964, 11.304], [-2.023, 7.966, 11.31], [2.011, 4.014, 11.375], [2.061, 8.15, 11.512], [-2.007, 3.831, 11.54], [-2.521, 5.986, 12.811], [-2.395, 9.951, 12.812], [-6.003, 5.948, 12.89], [2.381, 6.023, 12.906], [-1.276, 1.88, 13.569], [-4.027, 3.271, 14.402], [-4.243, 5.88, 14.941], [0.819, 3.159, 14.991], [-3.928, 10.196, 14.999], [1.57, 7.679, 15.012], [-1.634, 4.485, 15.063], [-1.153, 9.019, 15.11], [0.505, 5.556, 15.736], [-4.973, 8.084, 15.778], [-2.119, 6.87, 15.826], [3.276, 7.693, 16.815], [-2.202, 10.468, 16.823], [0.617, 9.048, 16.831], [-4.986, 4.762, 17.09], [0.384, 1.969, 17.113], [-2.278, 3.316, 17.179], [-2.162, 6.93, 18.343], [-4.86, 8.262, 18.305], [0.518, 5.595, 18.28], [-2.633, 9.399, 19.062], [2.725, 6.704, 19.09], [0.084, 8.067, 19.078], [-3.304, 4.703, 19.045], [-5.979, 6.027, 19.078], [-0.587, 3.34, 19.065], [-4.409, 2.486, 19.822], [-7.081, 3.803, 19.906], [-1.704, 1.129, 19.895], [-4.301, 6.038, 20.987], [1.036, 3.306, 21.048], [-1.589, 4.719, 20.937], [-3.219, 8.354, 21.278], [2.205, 5.611, 21.329], [-0.428, 6.995, 21.285], [-4.404, 2.605, 22.332], [-7.043, 3.816, 22.447], [-1.692, 1.146, 22.428], [-4.798, 5.058, 23.249], [0.497, 2.181, 23.271], [-2.129, 3.64, 23.116], [-1.508, 8.37, 23.092], [-4.176, 9.65, 23.331], [1.222, 6.948, 23.262], [-2.52, 6.105, 23.855], [-5.231, 7.413, 24.08], [0.127, 4.673, 23.967]]}, "structure_relaxed_in_r2scan": {"lattice_angstrom": [[4.012, 8.024, 0.0], [-8.024, 4.012, 0.0], [-1.164, 1.707, 39.645]], "species": ["Ge", "Ge", "Ge", "Ge", "Ge", "Ge", "Ge", "Ge", "Ge", "Pt", "Pt", "Pt", "Pt", "Pt", "Pt", "P", "P", "P", "P", "In", "In", "In", "In", "In", "P", "P", "P", "P", "P", "Al", "Al", "Al", "Al", "Al", "P", "P", "P", "P", "P", "In", "In", "In", "In", "In", "P", "P", "P", "P", "P", "Al", "Al", "Al", "Al", "Al", "P", "P", "P", "P", "P", "In", "In", "In", "In", "In", "P", "P", "P", "P", "P", "Al", "Al", "Al", "Al", "Al", "P", "P", "P", "P", "P", "In", "In", "In", "In", "In", "P", "P", "P", "P", "P", "Al", "Al", "Al", "Al", "Al", "P", "P", "P", "P", "P", "In", "In", "In", "In", "In", "In", "Pt", "Pt", "Pt", "Pt", "Pt", "Pt", "Ge", "Ge", "Ge", "Ge", "Ge", "Ge", "Ge", "Ge", "Ge", "Ge", "Ge", "Ge", "Pt", "Pt", "Pt", "Pt", "Pt", "Pt", "Ge", "Ge", "Ge", "Ge", "Ge", "Ge", "Ge", "Ge", "Ge", "Ge", "Ge", "Ge", "Pt", "Pt", "Pt", "Pt", "Pt", "Pt", "Ge", "Ge", "Ge"], "cartesian_positions_angstrom": [[1.373, 6.867, -14.723], [-1.163, 8.188, -14.64], [-4.115, 9.207, -14.262], [-1.571, 1.101, -14.347], [-6.709, 3.413, -14.015], [-4.278, 2.5, -14.145], [-1.015, 4.523, -13.328], [1.278, 2.902, -13.151], [-3.397, 6.053, -13.061], [1.225, 5.472, -12.729], [-1.001, 7.055, -12.442], [0.007, 0.856, -12.48], [-2.367, 2.505, -12.434], [-4.731, 7.878, -12.021], [-5.495, 4.139, -11.756], [2.448, 7.266, -11.73], [0.715, 8.482, -11.515], [-3.271, 4.345, -11.311], [-2.596, 8.159, -11.18], [-5.861, 6.152, -10.027], [-1.997, 10.341, -9.912], [2.18, 5.428, -9.888], [-2.057, 2.136, -9.743], [-2.099, 6.09, -9.669], [0.089, 2.033, -8.418], [0.086, 5.96, -8.403], [-3.965, 10.059, -8.274], [-0.058, 10.08, -8.232], [-4.093, 6.055, -8.135], [0.028, 7.998, -7.046], [-0.021, 0.035, -7.035], [0.012, 4.011, -7.022], [-3.969, 8.078, -6.935], [-4.03, 4.029, -6.909], [-6.064, 4.019, -5.681], [2.007, 4.026, -5.692], [2.006, 8.035, -5.715], [-1.981, 4.008, -5.694], [-1.951, 8.014, -5.691], [-2.006, 10.03, -4.14], [-6.018, 6.018, -4.14], [2.006, 6.018, -4.14], [-2.006, 2.006, -4.14], [-2.006, 6.018, -4.14], [0.0, 10.03, -2.588], [-4.012, 6.018, -2.588], [-4.012, 10.03, -2.588], [0.0, 2.006, -2.588], [0.0, 6.018, -2.588], [-4.012, 4.012, -1.294], [-4.012, 8.024, -1.294], [0.0, 0.0, -1.294], [0.0, 4.012, -1.294], [0.0, 8.024, -1.294], [-6.018, 4.012, 0.0], [2.006, 4.012, 0.0], [2.006, 8.024, 0.0], [-2.006, 4.012, 0.0], [-2.006, 8.024, 0.0], [-2.006, 10.03, 1.552], [-6.018, 6.018, 1.552], [2.006, 6.018, 1.552], [-2.006, 2.006, 1.552], [-2.006, 6.018, 1.552], [0.0, 10.03, 3.104], [-4.012, 6.018, 3.104], [-4.012, 10.03, 3.104], [0.0, 2.006, 3.104], [0.0, 6.018, 3.104], [-4.012, 4.012, 4.398], [-4.012, 8.024, 4.398], [0.0, 0.0, 4.398], [0.0, 4.012, 4.398], [0.0, 8.024, 4.398], [-6.02, 3.996, 5.696], [2.004, 3.987, 5.698], [2.003, 8.013, 5.689], [-2.004, 4.015, 5.699], [-2.008, 8.015, 5.702], [-2.005, 1.998, 7.236], [1.98, 5.998, 7.235], [-2.013, 10.02, 7.261], [-6.033, 5.989, 7.261], [-2.0, 6.018, 7.27], [-4.046, 10.025, 8.784], [0.01, 9.972, 8.799], [-4.019, 5.938, 8.808], [-0.022, 2.013, 8.811], [0.008, 6.02, 8.833], [-4.053, 7.985, 10.019], [-0.071, -0.001, 10.096], [-3.956, 3.915, 10.124], [0.078, 8.011, 10.162], [-0.06, 4.019, 10.133], [-6.051, 3.917, 11.301], [-2.029, 7.947, 11.296], [1.983, 3.98, 11.364], [2.039, 8.131, 11.566], [-1.997, 3.838, 11.521], [-2.542, 5.983, 12.799], [-2.383, 9.913, 12.812], [-5.994, 5.896, 12.852], [2.35, 5.963, 12.919], [-1.281, 1.92, 13.558], [-4.03, 3.227, 14.393], [-4.273, 5.862, 14.914], [0.883, 3.167, 14.94], [-3.933, 10.192, 14.969], [1.583, 7.66, 15.006], [-1.679, 4.491, 15.07], [-1.188, 8.984, 15.1], [0.481, 5.52, 15.695], [-4.93, 8.057, 15.794], [-2.156, 6.848, 15.85], [3.284, 7.703, 16.784], [-2.21, 10.442, 16.823], [0.6, 9.029, 16.8], [-4.954, 4.768, 17.082], [0.416, 2.013, 17.097], [-2.282, 3.319, 17.183], [-2.16, 6.951, 18.356], [-4.848, 8.311, 18.3], [0.523, 5.63, 18.252], [-2.64, 9.42, 19.085], [2.735, 6.735, 19.095], [0.091, 8.065, 19.084], [-3.316, 4.705, 19.048], [-5.977, 6.05, 19.061], [-0.575, 3.356, 19.051], [-4.413, 2.477, 19.807], [-7.078, 3.805, 19.897], [-1.71, 1.128, 19.888], [-4.3, 6.077, 20.943], [1.041, 3.338, 21.014], [-1.585, 4.741, 20.922], [-3.202, 8.384, 21.297], [2.209, 5.659, 21.331], [-0.426, 7.017, 21.3], [-4.352, 2.64, 22.319], [-7.032, 3.874, 22.42], [-1.654, 1.211, 22.422], [-4.803, 5.075, 23.197], [0.543, 2.239, 23.263], [-2.085, 3.698, 23.124], [-1.501, 8.387, 23.1], [-4.181, 9.688, 23.338], [1.263, 6.985, 23.273], [-2.532, 6.139, 23.846], [-5.223, 7.436, 24.079], [0.136, 4.718, 24.003]]}}], "notes_on_the_results": {"notes": ["in cell 1 the two interfaces together are rich in the semiconductor's anions, as the search could choose among a face's endings and add atoms; a real contact with fewer to draw on could have another barrier", "the search could add or remove atoms at the chemical potentials given, as if from a reservoir, and the interface energy includes what that gained; had the two crystals been their only source, with pure elements left over or the alloy's proportions shifted, the same cells would give 1.15 J/m², or less if those elements reacted in turn", "along (001) this ordered alloy is a stack of pure planes, and the search tried only three of each face's four endings, so which parent compound's layer meets the contact, and a surplus of up to a plane, may come from that limit or from only a slight preference"]}, "run_times": ["structure search with the learned potential PET-MAD, 4 runs (92 to 150 atoms): 508 to 661 s each on 16 vCPUs (AMD EPYC).", "r²SCAN relaxation in our DFT code, 4 runs (92 to 150 atoms): 80 to 245 s each on 16 vCPUs (AMD EPYC, Intel Xeon).", "r²SCAN single point in our DFT code (150 atoms): 2,141 s on 16 vCPUs (Intel Xeon).", "r²SCAN single point in our DFT code, 3 runs (92 to 150 atoms): 111 to 279 s each on 16 vCPUs (AMD EPYC, Intel Xeon)."]}